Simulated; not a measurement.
{"step": "SiICH3* → SiCH3* + I*", "face": "ZrSi₂(021)", "about": "Part of a network of reactions for the thermal atomic layer deposition of ZrSi2 on itself. The slab was cut from the crystal at rev-vdW-DF2's lattice (a = 3.698, b = 14.789, c = 3.674 Å), and is 8.9 Å thick, with its lowest 56% of atoms held and Si outermost. In rev-vdW-DF2 it had the lowest surface energy, by only 2.8%, of 36 endings of 9 low-index faces that aren't polar, each in its smallest cell, at chemical potentials midway between those of the film's equilibria with its two neighbouring solids. In rev-vdW-DF2's tests of this slab with Cl, CO and an adatom, a finer k-mesh than the energies' moved an energy of adsorption by up to 0.02 eV (1.3%), a wider cell (where the site was the same) by 0.03 eV (2.3%), and more held layers by 0.10 eV (7.1%), where the percentages are of those energies' mean size. By rev-vdW-DF2's static energies this ending would take up more Si even at the film's Si-poor limit, so a lone fragment here binds to a face that would probably be partly covered.", "method": "Plane-wave PAW DFT in our DFT code. rev-vdW-DF2 made the structures and vibrations, from starts that learned potentials proposed, and r²SCAN+rVV10, optB88-vdW and RPBE are single points on those structures. optB88-vdW is close kin to rev-vdW-DF2, so their agreement shows little, and RPBE has no dispersion, so it binds large fragments too weakly. A star marks what is adsorbed. Each fragment is alone in its cell on a clean face, where a film that grows is crowded and rough. Energies are electronic, with no zero-point energy unless they say so. The slab is Zr18Si36, with its lowest 30 atoms held, in a cell of 0.92 nm² by 25 Å, with a dipole correction. Its k-mesh is 2×2 shifted for structures and 3×3 for energies, which are extrapolated from a Gaussian smearing of 0.2 eV. Each energy had a search for lower electronic states. rev-vdW-DF2's also tested for a magnet, and the other methods have spin only where it found one. Wavenumbers are with the slab held still, so by the reduced mass the stretch of a bond to one of its atoms is too low, by up to about half where that atom is much the lighter. Reactants and products are each at their lowest found, and apart, from runs that aren't among those timed here. Atoms count as bonded within 1.22 times the sum of their covalent radii plus 0.1 Å, and hollows of different stacking aren't told apart.", "search": "The learned potential PET-MAD began 18 scans and 40 guesses with the bonds half made, and refined the lowest, which it also tried at 24 other places. Another learned potential climbed from 32 copies of the lowest tops. DFT tried 1 of the lowest paths, and a lower one may exist. Moves between sites and conformers are taken to be faster than the step. One calculator jumped between all these structures, which is the likely cause of any warning on its trajectory's energy.", "known_errors": ["Against 15 barriers of small molecules on Ru, Rh, Ir and NiAl, derived from measurements (three are those of functionals that match molecular beams, one of them RPBE), the mean absolute error was 0.41 eV (46% of the mean size) in rev-vdW-DF2, 0.50 (55%) in r²SCAN+rVV10, 0.35 (39%) in optB88-vdW and 0.16 (18%) in RPBE. On average rev-vdW-DF2 put the 7 from the gas 0.56 eV (77%) too low, the 5 splittings on the surface 0.29 eV (31%) too low and the 3 recombinations 0.28 eV (22%) too high. In rev-vdW-DF2, 29 differences between them of over 0.2 eV (0.87 on average) were 58% off, and 86% had the right sign. So rev-vdW-DF2 missed our pass mark (0.2 eV and 25%, with differences under 50% off and 85% right in sign). RPBE met it. Trends between faces are barely tested. No measured case had a halogen, a precursor or a large ligand, or was on Mo or a silicide.", "A random 162 steps were searched again on PET-MAD alone, about three times as hard and from another seed. In rev-vdW-DF2 its top was over 0.1 eV lower (about 14% of a typical barrier) in 24, and that much higher in 11. Only 10 of the lower ones were converged saddles that lead to the products, and those were at most 0.5 eV lower.", "As a test of the program alone, VASP made r²SCAN+rVV10 single points on the same structures for 1099 steps of smaller fragments without spin. Its barriers differed from our DFT code's by a mean 0.004 eV (0.6% of their mean size), and by at most 0.03."], "outcome": "The top is a saddle that was converged on DFT's forces, with a negative curvature along its mode. DFT relaxations from its two sides gave the structures before and after it. Those could stop at 0.05 eV/Å, so either may be a shelf and no true minimum.", "top_above_the_reactants_eV": {"rev-vdW-DF2": 0.1, "r²SCAN+rVV10": 0.16, "optB88-vdW": 0.13, "RPBE": 0.23, "range": "0.13 eV, 84% of their mean size (0.06 eV without RPBE)"}, "reaction_energy_eV": {"rev-vdW-DF2": -0.92, "r²SCAN+rVV10": -0.98, "optB88-vdW": -0.82, "RPBE": -0.84, "range": "0.16 eV, 18% of their mean size (0.16 eV without RPBE)", "signs": "agree"}, "rates": {"about": "By transition-state theory, at kT/h over the highest in free energy of the top and the two sides, with no tunnelling, diffusion or count of equivalent paths. Where two fragments meet, a constant is per site, and is to be multiplied by both coverages. The adsorbate's atoms vibrate harmonically on a rigid slab, with imaginary modes and those under 50 cm⁻¹ raised to that, which understates the entropy of what is loosely bound.", "°C": [200, 300, 400], "forward": {"rev-vdW-DF2_zero_point_change_to_the_top_eV": -0.01, "rev-vdW-DF2_prefactor_over_the_top_at_300_°C_per_s": "3.4e+12", "log10_rate_constant_per_s": {"rev-vdW-DF2": [11.6, 11.8, 11.9], "r²SCAN+rVV10": [11.0, 11.3, 11.5], "optB88-vdW": [11.2, 11.5, 11.6], "RPBE": [10.2, 10.6, 10.9], "range": [1.4, 1.2, 1.0], "range_without_RPBE": [0.6, 0.5, 0.4]}}, "backward": {"rev-vdW-DF2_zero_point_change_to_the_top_eV": 0.0, "rev-vdW-DF2_prefactor_over_the_top_at_300_°C_per_s": "2.4e+12", "log10_rate_constant_per_s": {"rev-vdW-DF2": [1.6, 3.5, 4.8], "r²SCAN+rVV10": [0.3, 2.4, 3.9], "optB88-vdW": [2.2, 4.0, 5.3], "RPBE": [1.0, 3.0, 4.4], "range": [1.9, 1.6, 1.4], "range_without_RPBE": [1.9, 1.6, 1.4]}}}, "in_rev-vdW-DF2": {"apart": {"SiICH3*": "Si to 2 Si and 1 Zr", "SiCH3*": "Si to 3 Si and 2 Zr", "I*": "I to 1 Si and 1 Zr"}, "along_the_path": {"before": {"eV_against_the_top_on_the_structures_mesh": -0.03, "parting_Si5–I6_Å": 2.64, "bonded": "Si to 2 Si and 2 Zr; I to 1 Zr"}, "top": {"eV_against_the_top_on_the_structures_mesh": 0.0, "parting_Si5–I6_Å": 2.91, "bonded": "Si to 2 Si and 2 Zr; I to 1 Si and 1 Zr"}, "after": {"eV_against_the_top_on_the_structures_mesh": -0.89, "parting_Si5–I6_Å": 4.55, "bonded": "Si to 2 Si and 2 Zr; I to 1 Si and 1 Zr"}}, "at_the_top": {"bonds_to_the_slab_Å": {"Si5–Si(s)": [2.31, 2.36], "Si5–Zr(s)": [2.83, 3.23], "I6–Si(s)": [2.96], "I6–Zr(s)": [3.21]}, "own_bonds_Å": {"C1–H2": 1.1, "C1–H3": 1.1, "C1–H4": 1.1, "C1–Si5": 1.89, "Si5–I6": 2.91}, "bader_charge_e": -0.36, "bader_charges_e": {"C1": -0.7, "H2": 0.03, "H3": 0.04, "H4": 0.03, "Si5": 0.62, "I6": -0.39}, "work_function_eV": {"clean": 4.95, "with_it": 4.46}, "d_band_centre_of_the_bonded_atoms_when_clean_eV": 1.29, "largest_move_of_a_slab_atom_Å": 0.13, "wavenumbers_cm-1": "45i 42 63 102 110 114 141 216 293 672 753 755 1209 1390 1393 2939 3026 3040", "structure_Å": "C1 0.00 0.00 2.80; H2 0.91 -0.14 3.40; H3 -0.61 0.80 3.24; H4 -0.58 -0.94 2.78; Si5 0.46 0.44 1.02; I6 1.55 3.01 1.84; Zr(s) -0.08 -1.01 -1.35; Zr(s) 2.03 2.14 -1.22; Si(s) -0.82 1.67 -0.47; Si(s) 2.44 -0.46 0.11; Si(s) 1.40 4.89 -0.44"}}, "run_times": ["a search for a fragment's poses with the learned potential PET-MAD (60 atoms): 202 s on 16 vCPUs (Intel Xeon).", "a search for a step's saddles with the learned potential PET-MAD (60 atoms): 445 s on 16 vCPUs (Intel Xeon).", "rev-vdW-DF2 search for a saddle and its ends in our DFT code, with the learned potential PET-MAD choosing the steps, 2 runs (60 atoms): 213 to 505 s each on 16 vCPUs (AMD EPYC, Intel Xeon).", "rev-vdW-DF2 relaxation of a slab in our DFT code (54 atoms): 18 s on 16 vCPUs (AMD EPYC).", "rev-vdW-DF2 single point on a slab in our DFT code, with a search for lower electronic states, 3 runs (54 to 60 atoms): 11 to 440 s each on 16 vCPUs (AMD EPYC, Intel Xeon).", "r²SCAN+rVV10 single point on a slab in our DFT code, with a search for lower electronic states, 2 runs (54 to 60 atoms): 105 to 139 s each on 16 vCPUs (Intel Xeon).", "optB88-vdW single point on a slab in our DFT code, with a search for lower electronic states, 2 runs (54 to 60 atoms): 38 to 50 s each on 16 vCPUs (Intel Xeon).", "RPBE single point on a slab in our DFT code, with a search for lower electronic states, 2 runs (54 to 60 atoms): 16 s each on 16 vCPUs (AMD EPYC).", "searches for saddles and their ends with a learned potential, and not DFT (60 atoms): 35 s on one shared H100.", "rev-vdW-DF2 force constants of an adsorbate by finite differences in our DFT code (60 atoms): 446 s on 16 vCPUs (AMD EPYC)."]}